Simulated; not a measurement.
{"formula": "KReO4", "space_group": "I4_1/a", "property": "Bader charges", "method": {"name": "r²SCAN, with Bader's analysis of the density", "program": "our DFT code", "known_error": "In our tests on over 100 crystals, our DFT code's and VASP's mean charges of an element differed by 0.01 e in the median, and by about 0.3 e at most, in perchlorates, where our DFT code's match a calculation with all the electrons."}, "notes": ["A Bader charge is not an oxidation state: in a salt it's usually smaller, and in an alloy it also counts how the atoms share the space.", "Our own script averages the atoms' charges, and gives any maximum of the density on a bond between two like atoms of a non-metal or metalloid to those atoms.", "The values leave out spin–orbit coupling.", "The remaining notes are on the crystal's structure and ground state.", "The gap in r²SCAN is typically 20 to 30% too narrow, by our tests."], "values": {"mean_charges_e": {"K": 0.9, "Re": 2.95, "O": -0.96}, "mean_basin_volumes_Å3": {"K": 19.5, "Re": 11.0, "O": 17.7}}, "structure": {"origin_choice": 2, "cell": {"a": 5.699, "c": 12.495}, "sites": [["K", "4a", 0, 0.25, 0.125], ["Re", "4b", 0, 0.25, 0.625], ["O", "16f", 0.1244, 0.0336, 0.7039]], "relaxed_in": "r²SCAN", "starting_structure": "a measured one from the Crystallography Open Database"}, "ground_state": {"method": "r²SCAN", "program": "our DFT code", "energy_above_hull_meV_per_atom": 0, "magnetic_order": "none"}, "notes_on_the_results": {"notes": ["The remaining notes are on the crystal's structure and ground state.", "An estimate puts this formula's other structure higher. It rests on a stored DFT result in our DFT code's r²SCAN+rVV10, shifted by a fit to the scale of our DFT code's r²SCAN. Only the shift depends on a structure that a learned potential relaxed."]}, "run_times": {"this_property": ["Our DFT code, r²SCAN single point with Bader charges (12 atoms, 200 k-points): 10 s on 4 vCPUs (AMD EPYC)."]}}